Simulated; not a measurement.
{"formula": "SiP2O7", "space_group": "P6_3/m", "property": "phonon spectrum", "method": {"name": "harmonic phonons by finite displacements in r²SCAN", "program": "Our DFT code for the forces and phonopy 4.13 for the interpolation, with our own scripts for the force constants and sums", "known_error": "In our tests of r²SCAN, 11 of 136 crystals with a measured structure had an imaginary mode, and in 7 crystals whose lowest mode was at 20i to 73i cm⁻¹, VASP's lay within 9 cm⁻¹ of it."}, "notes": ["The LO–TO splitting is from Born charges and ε∞ found by perturbation theory in our DFT code with r²SCAN.", "The optical frequencies at Γ are without the shift of the longitudinal modes.", "The zone's boundary is listed only where a wave doubles the cell.", "The dispersion's lines are in the reciprocal axes of the conventional cell, and run from Γ up to the wave that doubles the primitive cell. A point with * is interpolated, which is least sure for the lowest branches, and can make a real mode imaginary. At ζ = 0 the longitudinal modes have their shift for that direction. On a superlattice under 10 Å across, a low mode with * can be off by half or more, as one was in our test of HfVGe. Here the interpolation may well make the lowest modes too soft.", "A negative frequency is an imaginary one.", "The remaining notes are on the crystal's structure and ground state.", "A real form can lie above another if it is made at high pressure or temperature. DFT can also misrank two forms, as r²SCAN puts rutile above anatase, and hcp Co above bcc.", "The gap in r²SCAN is typically 20 to 30% too narrow, by our tests."], "caution": "Some of these results are doubtful; see the notes after them.", "structure": {"cell": {"a": 4.72, "c": 12.032}, "sites": [["Si", "2b", 0, 0, 0], ["P", "4f", "1/3", "2/3", 0.12], ["O", "2c", "1/3", "2/3", 0.25], ["O", "12i", 0.064, 0.3298, 0.086]], "relaxed_in": "r²SCAN", "starting_structure": "a calculated one from the Open Quantum Materials Database"}, "values": {"has_imaginary_modes": true, "most_imaginary_frequency_cm-1": -37, "most_imaginary_at": "K", "highest_frequency_cm-1": 1297, "optical_frequencies_at_gamma_cm-1": [96, 96, 110, 110, 171, 171, 217, 217, 228, 228, 268, 289, 329, 356, 356, 361, 365, 381, 398, 398, 448, 448, 472, 481, 481, 485, 485, 486, 486, 492, 580, 587, 603, 603, 609, 609, 672, 672, 677, 677, 678, 725, 730, 1026, 1100, 1100, 1102, 1102, 1143, 1143, 1145, 1145, 1147, 1173, 1180, 1208, 1290], "highest_longitudinal_frequency_at_gamma_cm-1": 1292, "frequencies_at_zone_boundary_cm-1": {"M": [47, 143, 152, 163, 182, 189, 197, 212, 222, 232, 288, 304, 312, 318, 330, 330, 340, 349, 354, 367, 388, 394, 397, 403, 416, 429, 430, 435, 460, 466, 485, 498, 503, 514, 590, 602, 604, 610, 632, 645, 694, 699, 709, 709, 709, 760, 993, 1019, 1102, 1105, 1124, 1139, 1151, 1161, 1162, 1174, 1189, 1216, 1286, 1297], "A": [55, 55, 55, 55, 147, 147, 147, 147, 153, 153, 224, 224, 224, 224, 325, 325, 365, 365, 373, 373, 373, 373, 432, 432, 468, 468, 468, 468, 486, 486, 486, 486, 561, 561, 606, 606, 606, 606, 674, 674, 674, 674, 681, 681, 727, 727, 1101, 1101, 1101, 1101, 1144, 1144, 1144, 1144, 1149, 1149, 1177, 1177, 1291, 1291], "L": [114, 114, 150, 150, 176, 176, 198, 198, 250, 250, 298, 298, 312, 312, 321, 321, 348, 348, 361, 361, 380, 380, 408, 408, 418, 418, 441, 441, 466, 466, 484, 484, 511, 511, 597, 597, 607, 607, 637, 637, 696, 696, 706, 706, 738, 738, 1006, 1006, 1104, 1104, 1132, 1132, 1155, 1155, 1166, 1166, 1205, 1205, 1292, 1292]}, "dispersion_cm-1": {"(ζ, 0, 0)": {"ζ = 0": [0, 0, 0, 96, 96, 110, 110, 171, 171, 217, 219, 228, 228, 268, 289, 329, 356, 356, 361, 365, 381, 398, 413, 448, 448, 472, 481, 481, 485, 485, 486, 492, 580, 586, 587, 603, 603, 609, 609, 672, 672, 677, 678, 712, 725, 730, 1026, 1100, 1100, 1102, 1102, 1143, 1143, 1145, 1147, 1173, 1180, 1208, 1290, 1291], "ζ = 1/4*": [88, 92, 100, 137, 146, 156, 181, 204, 214, 217, 232, 239, 250, 267, 318, 335, 347, 359, 371, 377, 393, 400, 414, 418, 427, 452, 453, 466, 482, 484, 494, 496, 513, 529, 583, 591, 598, 623, 644, 652, 682, 692, 692, 704, 711, 757, 1005, 1054, 1101, 1103, 1136, 1140, 1143, 1147, 1151, 1165, 1198, 1210, 1284, 1295], "ζ = 1/2": [47, 143, 152, 163, 182, 189, 197, 212, 222, 232, 288, 304, 312, 318, 330, 330, 340, 349, 354, 367, 388, 394, 397, 403, 416, 429, 430, 435, 460, 466, 485, 498, 503, 514, 590, 602, 604, 610, 632, 645, 694, 699, 709, 709, 709, 760, 993, 1019, 1102, 1105, 1124, 1139, 1151, 1161, 1162, 1174, 1189, 1216, 1286, 1297]}, "(ζ, ζ, 0)": {"ζ = 0": [0, 0, 0, 96, 96, 110, 110, 171, 171, 217, 219, 228, 228, 268, 289, 329, 356, 356, 361, 365, 381, 398, 413, 448, 448, 472, 481, 481, 485, 485, 486, 492, 580, 586, 587, 603, 603, 609, 609, 672, 672, 677, 678, 712, 725, 730, 1026, 1100, 1100, 1102, 1102, 1143, 1143, 1145, 1147, 1173, 1180, 1208, 1290, 1291], "ζ = 1/3": [-37, 168, 168, 205, 205, 211, 254, 278, 278, 279, 282, 282, 291, 292, 292, 299, 299, 314, 324, 368, 369, 369, 410, 410, 429, 446, 470, 472, 472, 479, 479, 487, 508, 508, 519, 519, 626, 639, 670, 670, 686, 686, 688, 701, 740, 740, 999, 999, 1128, 1128, 1135, 1135, 1144, 1144, 1159, 1166, 1202, 1202, 1287, 1297], "ζ = 1/2": [47, 143, 152, 163, 182, 189, 197, 212, 222, 232, 288, 304, 312, 318, 330, 330, 340, 349, 354, 367, 388, 394, 397, 403, 416, 429, 430, 435, 460, 466, 485, 498, 503, 514, 590, 602, 604, 610, 632, 645, 694, 699, 709, 709, 709, 760, 993, 1019, 1102, 1105, 1124, 1139, 1151, 1161, 1162, 1174, 1189, 1216, 1286, 1297]}, "(0, 0, ζ)": {"ζ = 0": [0, 0, 0, 96, 96, 110, 110, 171, 171, 217, 217, 228, 228, 268, 289, 329, 356, 356, 365, 365, 381, 398, 398, 448, 448, 481, 481, 485, 485, 486, 486, 492, 523, 580, 603, 603, 609, 609, 672, 672, 677, 677, 678, 683, 725, 730, 1100, 1100, 1102, 1102, 1143, 1143, 1145, 1145, 1147, 1151, 1173, 1180, 1290, 1292], "ζ = 1/4*": [28, 28, 78, 79, 79, 126, 126, 164, 164, 220, 220, 221, 227, 227, 314, 328, 360, 360, 365, 365, 389, 389, 396, 456, 456, 470, 478, 478, 486, 486, 486, 486, 540, 575, 604, 604, 608, 608, 673, 673, 676, 676, 679, 683, 726, 729, 1100, 1100, 1102, 1102, 1143, 1143, 1144, 1144, 1147, 1150, 1174, 1179, 1290, 1291], "ζ = 1/2": [55, 55, 55, 55, 147, 147, 147, 147, 153, 153, 224, 224, 224, 224, 325, 325, 365, 365, 373, 373, 373, 373, 432, 432, 468, 468, 468, 468, 486, 486, 486, 486, 561, 561, 606, 606, 606, 606, 674, 674, 674, 674, 681, 681, 727, 727, 1101, 1101, 1101, 1101, 1144, 1144, 1144, 1144, 1149, 1149, 1177, 1177, 1291, 1291]}}, "density_of_states": {"bin_width_cm-1": 100, "percent_of_modes": [2, 9, 11, 14, 17, 7, 11, 6, 0, 1, 3, 15, 5], "percent_imaginary": "<0.1"}, "mean_frequency_cm-1": null, "zero_point_energy_meV_per_atom": null, "vibrational_entropy_J_per_K_mol_atoms": null, "isochoric_heat_capacity_J_per_K_mol_atoms": null}, "measured": ["Measured on SiP2O7 (cubic, Pa-3): highest zone-centre phonon 1234 cm⁻¹ (polycrystal, Ag mode, Raman spectroscopy)."], "ground_state": {"method": "r²SCAN", "program": "our DFT code", "energy_above_hull_meV_per_atom": 6, "magnetic_order": "none"}, "notes_on_the_results": {"notes": ["The force constants are from frozen waves at 4 distinct wavevectors, on a superlattice that is at least 9 Å across. One more wave was calculated, where the interpolation was imaginary.", "There are imaginary modes at 1 of the 5 wavevectors that were calculated. The lowest calculated mode is 37i cm⁻¹ at K. It has 83% of its kinetic energy on O and 11% on Si. O moves furthest. So the crystal would distort at 0 K, unless zero-point motion prevents it. Heat can make such a structure stable, which harmonic phonons can't show.", "The sums over the modes don't count as values, since they need every mode to be real. With every imaginary mode taken as a real one of the same size, the sums over the zone give a mean frequency of 587 cm⁻¹, a zero-point energy of 109.2 meV per atom, and at 298 K an entropy of 11.7 and a heat capacity of 14.3 J/(K·mol of atoms). The lowest gap in the spectrum runs from 760 to 993 cm⁻¹.", "The remaining notes are on the crystal's structure and ground state.", "The crystal lies 6 meV per atom above another structure of this formula, a measured one (COD 8103663) in space group P2_1/c."]}, "run_times": {"this_property": ["Our DFT code, r²SCAN single point, 2 runs (20 atoms): 11 s (72 k-points) and 11 s (54 k-points) on 4 vCPUs (AMD EPYC).", "Our DFT code, r²SCAN single point, 61 runs: from 8 s (20 atoms, 72 k-points) to 21 s (40 atoms, 36 k-points) on 16 vCPUs (AMD EPYC), summing to 14 min.", "Our DFT code, r²SCAN DFPT permittivity and Born charges with their ground state (20 atoms, 50 k-points, further k-points of its own for the field's response): 12 s on 16 vCPUs (AMD EPYC).", "phonopy, phonon spectrum and thermal properties from given force constants (20 atoms): 6 s on 4 vCPUs (AMD EPYC).", "phonopy, phonon density of states from given force constants (20 atoms): 3 s on 4 vCPUs (AMD EPYC).", "phonopy, phonon dispersion from given force constants (20 atoms): 2 s on 4 vCPUs (AMD EPYC).", "Together these used 3.9 vCPU-hours."]}}